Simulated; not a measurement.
{"formula": "Mg3Ag4Zn4", "space_group": "I4/mmm", "property": "Bader charges", "method": {"name": "r²SCAN, with Bader's analysis of the density", "program": "our DFT code", "known_error": "In our tests on over 100 crystals, our DFT code's and VASP's mean charges of an element differed by 0.01 e in the median, and by about 0.3 e at most, in perchlorates, where our DFT code's match a calculation with all the electrons."}, "notes": ["Sites are numbered by element in the order of the structure's list, and are given only where an element's atoms differ by 0.05 e or more.", "A Bader charge is not an oxidation state: in a salt it's usually smaller, and in an alloy it also counts how the atoms share the space.", "Our own script averages the atoms' charges, and gives any maximum of the density on a bond between two like atoms of a non-metal or metalloid to those atoms.", "Electrons between the atoms, as in an electride, count as an atom's unless the density has a maximum there."], "values": {"mean_charges_e": {"Mg": 1.56, "Ag": -0.97, "Zn": -0.2}, "charges_of_unlike_sites_e": {"Zn1": -0.53, "Zn2": 0.13}, "mean_basin_volumes_Å3": {"Mg": 6.1, "Ag": 23.8, "Zn": 17.1}}, "structure": {"cell": {"a": 3.263, "c": 34.157}, "sites": [["Mg", "2a", 0, 0, 0], ["Mg", "4e", 0, 0, 0.3618], ["Ag", "4e", 0, 0, 0.1868], ["Ag", "4e", 0, 0, 0.4505], ["Zn", "4e", 0, 0, 0.0904], ["Zn", "4e", 0, 0, 0.2705]], "relaxed_in": "r²SCAN", "starting_structure": "a calculated one from the Alexandria database"}, "ground_state": {"method": "r²SCAN", "program": "our DFT code", "energy_above_hull_meV_per_atom": 42, "magnetic_order": "none"}, "notes_on_the_results": {"notes": ["The remaining notes are on the crystal's structure and ground state.", "The crystal's relaxation began in space group Immm with 11 atoms in the primitive cell, and ended within 0.03 Å of the higher symmetry of space group I4/mmm."]}, "run_times": {"this_property": ["Our DFT code, r²SCAN single point with Bader charges (11 atoms, 484 k-points): 28 s on 4 vCPUs (AMD EPYC)."]}}